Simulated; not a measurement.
{"formula": "SrTe", "space_group": "Fm-3m", "property": "a U for most anions' p and metals' d shells, and the gap", "method": {"name": "ACBN0, starting from the crystal as relaxed in r²SCAN+rVV10", "program": "Octopus 16.4; Quantum ESPRESSO 7.5", "run_in": "PBEsol+U by ACBN0", "as_run": ["Octopus calculated a U, less its J, for each shell below, from its own orbitals and occupations by ACBN0, self-consistently in PBEsol, without spin or spin–orbit coupling and with no atom moved."], "by_quantity": ["band gap: PBEsol with ACBN0's U's"], "in_general": "ACBN0 gives most anions' p shells and most metals' filled or filling d shells a U, from their Hartree–Fock energy, self-consistently in PBEsol without spin–orbit coupling. Its orbitals aren't orthogonalised, which can change gaps by 1 eV. A magnet starts from its ground state's order, and its orbitals' states aren't searched. On 67 crystals, four magnetic, our tests missed measured gaps by 0.5 eV on average, and by up to 2.4. Octopus calculates the U's and the bands, and Quantum ESPRESSO checks the gap with the same U's. Our own scripts read the gaps from them."}, "notes": ["Octopus calculated a U, less its J, for each shell below, from its own orbitals and occupations by ACBN0, self-consistently in PBEsol, without spin or spin–orbit coupling and with no atom moved.", "Hubbard U: Te 5p 4.26 eV. No other shell gets one. A state counts towards a U by its share on that shell, so the U is smaller, often by half, where the shell's band mixes with another.", "The band edges were sought on the k-mesh, and at the ground state's own edges and nearest valleys."], "values": {"band_gap_by_ACBN0_in_eV": 2.94, "mean_U_of_the_most_electronegative_anion's_p_shell_by_ACBN0_in_eV": 4.3}, "structure": {"cell": {"a": 6.666}, "sites": [["Sr", "4a", 0, 0, 0], ["Te", "4b", 0.5, 0.5, 0.5]], "relaxed_in": "r²SCAN+rVV10", "starting_structure": "a calculated one from the Materials Project"}, "notes_on_the_results": {"notes": ["Band gap: those U's give 2.94 eV (Quantum ESPRESSO, which checks it, gives 2.95 eV). It is indirect, and the least direct one is 3.97 eV. In plain PBEsol, on the same structure, the gap is 1.64 eV."]}, "run_times": {"this_calculation": ["Octopus, PBEsol ACBN0 self-consistent DFT+U ground state with a second run without U (2 atoms, 4×4×4 k-mesh, 28×28×28 real-space grid): 96 s on 16 vCPUs (Intel Xeon)."]}}